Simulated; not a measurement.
{"series": "Permittivity and gap: anatase TiO₂ with n times 1 Er for Ti and 1 F for O, in the lowest arrangement found, stress-free", "what_changes": "the share", "about": "These values are gathered from the members' own records, and the series may have further members that aren't given here. A pair of members is compared in the methods that have both. The methods disagree on it if two put it in opposite orders, each by more than any stated margin, and it's otherwise too close to tell if one is within that margin. Signs are counted likewise. A percentage is null where the mean size is within the margin. Agreement between methods doesn't show that they're right.", "quantities": [{"quantity": "1000 over the mean static permittivity", "methods_and_checks": [{"for": ["n = 0"], "about": "DFT in VASP at 0 K, in small ordered cells, from structures that the learned potential PET-MAD proposed. Each functional has its own relaxations. A ferroelectric cell's permittivity is that of one frozen domain. So a dopant or strain that makes it more polar can lower it here, and yet raise it at room temperature, by bringing the Curie point nearer. No such permittivity has a check against measurements. Of the checks against measurements that bear on such cells, r²SCAN+rVV10 passed 1 and missed 2, as the members' records say."}, {"for": ["n = 1 in 16 formula units, Ti₁₅ErO₃₁F", "n = 1 in 8 formula units, Ti₇ErO₁₅F"], "about": "DFT in VASP at 0 K, in small ordered cells, from structures that the learned potential PET-MAD proposed. Each functional has its own relaxations. A ferroelectric cell's permittivity is that of one frozen domain. So a dopant or strain that makes it more polar can lower it here, and yet raise it at room temperature, by bringing the Curie point nearer. No such permittivity has a check against measurements. Of the checks against measurements that bear on such cells, r²SCAN+rVV10 passed 1 and missed 3, as the members' records say. It missed the check of changes with doping and alloying. A doped cell is one arrangement in one shape of cell, either of which can decide the sign of a change."}], "members": [{"member": "n = 0", "r²SCAN+rVV10": 21.0, "PBEsol": 19.3}, {"member": "n = 1 in 16 formula units, Ti₁₅ErO₃₁F", "note": "By formal charges, its ions' shifts give a polarisation in µC/cm² of 2.1 in r²SCAN+rVV10, 2.2 in PBEsol and 1.9 in the LDA. Its own record lists a doubt.", "r²SCAN+rVV10": 20.5, "PBEsol": 19.4}, {"member": "n = 1 in 8 formula units, Ti₇ErO₁₅F", "note": "By formal charges, its ions' shifts give a polarisation in µC/cm² of 4.7 in r²SCAN+rVV10, 4.8 in PBEsol and 5.4 in the LDA. Its own record lists a doubt.", "r²SCAN+rVV10": 11.7, "PBEsol": 7.5}], "agreement": {"margin": 0.4, "all methods": {"on_each_member's_sign": {"agree": 3, "disagree": 0}, "on_each_pair's_order": {"agree": 1, "disagree": 1, "too_close_to_tell": 1}}, "PBEsol against r²SCAN+rVV10": {"on_each_member's_sign": {"agree": 3, "disagree": 0}, "on_each_pair's_order": {"agree": 2, "disagree": 0, "too_close_to_tell": 1}, "mean_difference": -2.33, "mean_absolute_difference_as_percent_of_the_mean_size": 13.2, "mean_absolute_difference_in_changes_between_members_as_percent_of_their_mean_size": 33.3}}}, {"quantity": "the permittivity between fields of ±1 MV/cm along the most polarisable axis", "methods_and_checks": [{"for": ["n = 0"], "about": "DFT in VASP at 0 K, in small ordered cells, from structures that the learned potential PET-MAD proposed. Each functional has its own relaxations. Of the checks against measurements that bear on such cells, r²SCAN+rVV10 passed none and missed 1, as the members' records say."}, {"for": ["n = 1 in 16 formula units, Ti₁₅ErO₃₁F", "n = 1 in 8 formula units, Ti₇ErO₁₅F"], "about": "DFT in VASP at 0 K, in small ordered cells, from structures that the learned potential PET-MAD proposed. Each functional has its own relaxations. Of the checks against measurements that bear on such cells, r²SCAN+rVV10 passed none and missed 1, as the members' records say. A doped cell is one arrangement in one shape of cell, either of which can decide the sign of a change."}], "members": [{"member": "n = 0", "r²SCAN+rVV10": 57.3, "PBEsol": 62.6}, {"member": "n = 1 in 16 formula units, Ti₁₅ErO₃₁F", "note": "The field switches it in r²SCAN+rVV10 and PBEsol. Its own record lists a doubt.", "r²SCAN+rVV10": 85.6, "PBEsol": 93.7}, {"member": "n = 1 in 8 formula units, Ti₇ErO₁₅F", "note": "Its own record lists a doubt.", "r²SCAN+rVV10": 114.0, "PBEsol": 123.0}], "agreement": {"margin": 2.3, "all methods": {"on_each_member's_sign": {"agree": 3, "disagree": 0}, "on_each_pair's_order": {"agree": 3, "disagree": 0}}, "PBEsol against r²SCAN+rVV10": {"on_each_member's_sign": {"agree": 3, "disagree": 0}, "on_each_pair's_order": {"agree": 3, "disagree": 0}, "mean_difference": 7.47, "mean_absolute_difference_as_percent_of_the_mean_size": 8.7, "mean_absolute_difference_in_changes_between_members_as_percent_of_their_mean_size": 6.5}}}, {"quantity": "the gap, in eV", "methods_and_checks": [{"for": ["n = 0"], "about": "DFT in VASP at 0 K, in small ordered cells, from structures that the learned potential PET-MAD proposed. Each functional has its own relaxations, but for the hybrids and any G₀W₀, which are on the r²SCAN+rVV10 structures. Of the checks against measurements that bear on such cells, HSE06 passed 1 and missed none, as the members' records say."}, {"for": ["n = 1 in 16 formula units, Ti₁₅ErO₃₁F", "n = 1 in 8 formula units, Ti₇ErO₁₅F"], "about": "DFT in VASP at 0 K, in small ordered cells, from structures that the learned potential PET-MAD proposed. Each functional has its own relaxations, but for the hybrids and any G₀W₀, which are on the r²SCAN+rVV10 structures. Of the checks against measurements that bear on such cells, HSE06 passed 1 and missed none, as the members' records say. A doped cell is one arrangement in one shape of cell, either of which can decide the sign of a change."}], "members": [{"member": "n = 0", "r²SCAN+rVV10": 2.55, "PBEsol": 2.14, "HSE06": 3.69, "dielectric-dependent hybrid": 3.5, "G₀W₀": 3.91}, {"member": "n = 1 in 16 formula units, Ti₁₅ErO₃₁F", "note": "Its own record lists a doubt.", "r²SCAN+rVV10": 2.56, "PBEsol": 2.16, "HSE06": 3.71, "dielectric-dependent hybrid": 3.61}, {"member": "n = 1 in 8 formula units, Ti₇ErO₁₅F", "note": "Its own record lists a doubt.", "r²SCAN+rVV10": 2.5, "PBEsol": 2.11, "HSE06": 3.66, "dielectric-dependent hybrid": 3.66}], "agreement": {"margin": 0.02, "all methods": {"on_each_member's_sign": {"agree": 3, "disagree": 0}, "on_each_pair's_order": {"agree": 0, "disagree": 2, "too_close_to_tell": 1}}, "PBEsol against r²SCAN+rVV10": {"on_each_member's_sign": {"agree": 3, "disagree": 0}, "on_each_pair's_order": {"agree": 2, "disagree": 0, "too_close_to_tell": 1}, "mean_difference": -0.4, "mean_absolute_difference_as_percent_of_the_mean_size": 15.8, "mean_absolute_difference_in_changes_between_members_as_percent_of_their_mean_size": 33.3}, "HSE06 against r²SCAN+rVV10": {"on_each_member's_sign": {"agree": 3, "disagree": 0}, "on_each_pair's_order": {"agree": 2, "disagree": 0, "too_close_to_tell": 1}, "mean_difference": 1.15, "mean_absolute_difference_as_percent_of_the_mean_size": 45.3, "mean_absolute_difference_in_changes_between_members_as_percent_of_their_mean_size": 33.3}, "dielectric-dependent hybrid against r²SCAN+rVV10": {"on_each_member's_sign": {"agree": 3, "disagree": 0}, "on_each_pair's_order": {"agree": 0, "disagree": 2, "too_close_to_tell": 1}, "mean_difference": 1.05, "mean_absolute_difference_as_percent_of_the_mean_size": 41.5, "mean_absolute_difference_in_changes_between_members_as_percent_of_their_mean_size": 350.0}}}]}